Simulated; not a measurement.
{"formula": "C22H28CuN2O10", "space_group": "P-1", "property": "orbital make-up of the electronic states", "method": {"name": "r²SCAN+rVV10, with Löwdin's projections of the states", "program": "our DFT code", "known_error": "In our tests on 61 crystals, our DFT code and VASP agreed within 0.05 eV on a centre and 1 point on a share nine times in ten, but another choice of orbitals often changes a share by 10 to 60% of itself, and typically moves a centre by 0.1 eV, or by 0.3 for an early metal's d and 0.7 for a metal's p."}, "notes": ["Our DFT code projects the states on free atoms' orbitals, made orthogonal by Löwdin's method, and our own script averages over energy, so counts and shares are approximate.", "A shell's centre is the mean energy of the middle 80% of its filled states, over all its element's atoms, and its marks are the means around their 10% and 90% points. Its count includes its share of the bonds, so a formally empty shell has one too.", "What a shell has below the lowest energy that is counted, as in the 2s bands of N, O and F, is left out, so its count can be short.", "Energies are from the valence-band top, and states are counted down to −12 eV. A shell may have gaps between its marks, so its centre is a mean and needn't be a level. Weight in a distant band can pull a mark far out, and the centre too.", "The shares of the highest filled and the lowest empty state are means over any states that are degenerate with them. Those within 0.3 eV can differ, since a flatter band nearby can outweigh that state.", "The rest of the states lies in shells that aren't named, such as most elements' outer s, or in no orbital, as between the atoms. Most metals' empty p shells aren't projected on, so their neighbours' counts and shares take in part of that weight.", "The remaining notes are on the crystal's structure and ground state.", "r²SCAN binds monovalent Cu in oxides too weakly against divalent Cu and the metal, by about 0.1 eV for each Cu atom in our test against measurement. So it makes Cu₂O unstable against CuO and Cu, though the real one is stable.", "Without a U, the gap in r²SCAN+rVV10 of a compound with moments on an open d shell can be several times too narrow.", "r²SCAN+rVV10 can choose the wrong magnetic order, or give one to a crystal that really has none."], "caution": "The crystal's structure or ground state is in some doubt; see the notes after the results.", "structure": {"cell": {"a": 7.589, "b": 8.133, "c": 9.216, "alpha": 85.28, "beta": 89.02, "gamma": 79.92}, "sites": [["N", "2i", 0.3308, 0.5229, 0.8794], ["H", "2i", 0.019, 0.4699, 0.3084], ["H", "2i", 0.067, 0.2746, 0.2342], ["H", "2i", 0.1813, 0.4126, 0.0372], ["H", "2i", 0.2193, 0.3035, 0.8785], ["H", "2i", 0.227, 0.3352, 0.3489], ["H", "2i", 0.2349, 0.1827, 0.5872], ["H", "2i", 0.2959, 0.777, 0.8391], ["H", "2i", 0.3969, 0.2932, 1.0026], ["H", "2i", 0.425, 0.4287, 0.682], ["H", "2i", 0.4071, 0.5701, 0.186], ["H", "2i", 0.4953, 0.0465, 0.3215], ["H", "2i", 0.4375, 0.1456, 0.7504], ["H", "2i", 0.4869, 0.6205, 0.7174], ["H", "2i", 0.5283, 0.0368, 0.128], ["Cu", "1a", 0, 0, 0], ["C", "2i", -0.0007, 0.1156, 0.6993], ["C", "2i", 0.0036, 0.2601, 0.4593], ["C", "2i", 0.0848, 0.3396, 0.3308], ["C", "2i", 0.092, 0.1876, 0.5801], ["C", "2i", 0.1892, 0.8822, 0.3163], ["C", "2i", 0.2481, 0.6763, 0.9072], ["C", "2i", 0.2775, 0.8081, 0.4491], ["C", "2i", 0.2794, 0.3746, 0.9538], ["C", "2i", 0.2896, 0.9605, 0.2055], ["C", "2i", 0.4671, 0.4991, 0.7675], ["C", "2i", 0.48, 0.9771, 0.2271], ["O", "2i", 0.0922, 0.052, 0.8097], ["O", "2i", 0.1279, 0.7063, 0.9985], ["O", "2i", 0.1738, 0.7345, 0.5556], ["O", "2i", 0.2248, 0.0218, 0.0841], ["O", "2i", 0.4331, 0.7976, 0.4836]], "relaxed_in": "r²SCAN+rVV10", "starting_structure": "a measured one from the Crystallography Open Database"}, "values": {"filled_shells": {"N 2p": {"electrons_per_atom": 2.9, "centre_eV": -4.89, "lower_mark_eV": -8.3, "upper_mark_eV": -1.1}, "H 1s": {"electrons_per_atom": 0.6, "centre_eV": -5.7, "lower_mark_eV": -8.9, "upper_mark_eV": -3.3}, "Cu 3d": {"electrons_per_atom": 9.2, "centre_eV": -1.98, "lower_mark_eV": -4.7, "upper_mark_eV": -0.4}, "C 2p": {"electrons_per_atom": 2.6, "centre_eV": -5.87, "lower_mark_eV": -9.2, "upper_mark_eV": -2.6}, "O 2p": {"electrons_per_atom": 4.5, "centre_eV": -4.42, "lower_mark_eV": -8.0, "upper_mark_eV": -1.3}}, "shares_within_0.3_eV_of_the_valence_band_top_percent": {"Cu 3d": 45, "O 2p": 42, "C 2p": 7, "H 1s": 1, "N 2p": 1, "the rest": 4}, "shares_within_0.3_eV_of_the_conduction_band_bottom_percent": {"Cu 3d": 58, "O 2p": 27, "C 2p": 9, "H 1s": 1, "the rest": 5}, "shares_of_the_highest_filled_state_percent": {"Cu 3d": 59, "O 2p": 32, "H 1s": 2, "C 2p": 2, "N 2p": 1, "the rest": 4}, "shares_of_the_lowest_empty_state_percent": {"Cu 3d": 58, "O 2p": 26, "C 2p": 9, "H 1s": 1, "the rest": 6}, "other_spins_edge_below_the_valence_band_top_eV": 0.08, "other_spins_edge_above_the_conduction_band_bottom_eV": 0.63, "top_and_bottom_have_opposite_spins": false}, "ground_state": {"method": "r²SCAN+rVV10", "program": "our DFT code", "energy_above_hull_meV_per_atom": 193, "magnetic_order": "ferromagnetic", "kind_of_order_is_decided_in_this_method": false}, "notes_on_the_results": {"notes": ["The remaining notes are on the crystal's structure and ground state.", "Its volume ends 7% smaller than in the measured structure from which it began. The calculation leaves out thermal and zero-point expansion.", "The magnetic order is undecided, since the lowest states are too close to rank with confidence. The spins lie 7.6 Å or more apart and hardly couple, so they would be paramagnetic at all but the lowest temperatures."]}, "run_times": {"this_property": ["Our DFT code, r²SCAN+rVV10 single point with density of states (63 atoms, 48 k-points, 336-point k-mesh for the density of states, spin-polarised): 8.5 min on 16 vCPUs (Intel Xeon)."]}}